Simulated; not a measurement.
{"material": "Cu2TiAl", "space_group": "Fm-3m (225)", "method": "Plane-wave PAW DFT in our DFT code, on a perfect, fully ordered crystal, which may really be disordered, or stable only at another pressure or temperature. The main method, r²SCAN, relaxed it at 0 K within its space group, and searched its primitive cell for a lower electronic or magnetic state. Its Fermi surface is in r²SCAN, PBEsol, LAK (the meta-GGA of Lebeda, Aschebrock and Kümmel) and HSE06, all from that structure and any moments, with no further search. Spin–orbit coupling is left out unless it's named. The interpolated bands were cut into sheets at a row of energies, for a thermal mean at 295 K, and Chambers's formula was summed over the electrons' semiclassical orbits on them, without magnetic breakdown. Except in any section on phonons, the scattering isn't calculated. Every state is assumed to have either the same mean free path λ or the same relaxation time, whose size then cancels from the weak-field Hall coefficient.", "definitions": "The Hall tensor R is that of E = (R B) × J, and is negative for electrons. Its mean is a third of its trace. The Hall density is 1/|eR|, from that mean, and counts the carriers only for a single round pocket. ρλ is the resistivity times an equal path, and its mean is that of the mean conductivity. The Hall mobility is the size of the mean R over the mean resistivity, so in an anisotropic metal it mixes directions. It's left out where the anisotropy is extreme, or puts it above the mobility for every choice of axes. The ballistic conductance is per area of the named plane. x lies along a, y in the plane of a and b, and z at right angles to both.", "tests": "Our tests, as shares of a Hall tensor's largest component (or of 0.5e-10 m³/C, if that is more), for assumed scattering: in the main method, finer meshes and sheets moved about 4,000 metals' tensors at 0 K by a median 0.3%, about one in 100 by over 10%, and the worst by 56%. Our own sum over the triangles stands in for the orbits where the usual sheets failed, where ρλ differs over tenfold between directions, or where the tensors at 0 and 295 K lie very far apart. In PBEsol, VASP with BoltzTraP2 repeated 131 cells of up to 8 atoms within a median 2.5% for equal paths and 5% for equal times, though a tenth were over about 20% off, and the worst 73%. The finer settings moved the mean transverse magnetoresistance at 100 T nm by a median 0.3% of itself and up to 20%, where it's over 0.001%. HSE06's k-mesh is twice as coarse as the others', and neither it nor the phonons' meshes were tested.", "lab_check": "Our Hall coefficients missed their lab check, which was fixed beforehand for equal paths. In 15 nonmagnetic compounds at room temperature, two of them silicides and none an aluminide, the main method's differed from the measured ones by a median 59%, with one sign wrong, and 5 of 14 elements' signs were wrong too. For equal times the compounds' differed by 57%, with no sign wrong. With the phonons' own scattering they differed by 39%, with no sign wrong, in the 14 that gave a value. Most of the measurements are of films or were read off figures, and three doubtful ones were left out. Other studies of three of our worst misses, which we looked for only afterwards, differ from those used by up to tenfold and lie nearer to ours, so these figures may overstate our errors up to twofold.", "series": ["Crystals in Fm-3m with 1 Al, 2 Cu and 1 X in the primitive cell: Hall coefficients", "Crystals in Fm-3m with 1 Al, 1 Ti and 2 X in the primitive cell: Hall coefficients"], "with_the_phonons'_scattering": {"method": "The linearised Boltzmann equation was solved at 295 K, at each functional's own 0 K lattice and without spin–orbit coupling, with harmonic phonons and their couplings from density-functional perturbation theory. It leaves out thermal expansion, anharmonicity, defects and all other scattering. The mean free path is ρλ over the resistivity, averaged over three axes.", "by_method": {"r²SCAN": {"Hall_coefficient_1e-10_m3_C": -2.07, "resistivity_uohm_cm": 15.5, "mean_free_path_nm": 7.42, "Hall_mobility_cm2_V_s": 13.0, "cell_lengths_A": [5.981, 5.981, 5.981]}, "PBEsol": {"Hall_coefficient_1e-10_m3_C": -2.06, "resistivity_uohm_cm": 16.2, "mean_free_path_nm": 6.99, "Hall_mobility_cm2_V_s": 13.0, "cell_lengths_A": [5.957, 5.957, 5.957]}, "RPBE": {"Hall_coefficient_1e-10_m3_C": -2.23, "resistivity_uohm_cm": 16.9, "mean_free_path_nm": 7.01, "Hall_mobility_cm2_V_s": 13.0, "cell_lengths_A": [6.09, 6.09, 6.09]}}, "the_resistivity's_lab_check": "This method missed its lab check. At room temperature the main method differed from the measured phonon-limited resistivities of 10 compounds by a factor of 1.6 on average (7 too low). Studies of one compound can differ by 70%. It differed from 16 less certain values, most of which include defects' resistance, by a factor of 1.9 on average (15 too low)."}, "Hall_coefficient_at_295_K_for_assumed_scattering_1e-10_m3_C": {"r²SCAN": {"equal_mean_free_paths": -1.97, "equal_relaxation_times": -2.1}, "PBEsol": {"equal_mean_free_paths": -1.93, "equal_relaxation_times": -2.09}, "LAK": {"equal_mean_free_paths": -1.93, "equal_relaxation_times": -2.05}, "HSE06": {"equal_mean_free_paths": -1.88, "equal_relaxation_times": -1.98}}, "its_mean_for_equal_paths": {"sign": "All 4 methods with a value have it negative, though they share that assumption.", "range_across_methods_1e-10_m3_C": 0.09, "as_percent_of_their_mean_size": 4.7}, "from_that_mean": {"r²SCAN": {"sign": "as of electrons", "Hall_density_1e22_per_cm3": 3.17, "Hall_density_per_atom": 0.424, "Hall_mobility_for_each_nm_of_path_cm2_V_s": 1.71}, "PBEsol": {"sign": "as of electrons", "Hall_density_1e22_per_cm3": 3.23, "Hall_density_per_atom": 0.432, "Hall_mobility_for_each_nm_of_path_cm2_V_s": 1.69}, "LAK": {"sign": "as of electrons", "Hall_density_1e22_per_cm3": 3.24, "Hall_density_per_atom": 0.433, "Hall_mobility_for_each_nm_of_path_cm2_V_s": 1.67}, "HSE06": {"sign": "as of electrons", "Hall_density_1e22_per_cm3": 3.33, "Hall_density_per_atom": 0.445, "Hall_mobility_for_each_nm_of_path_cm2_V_s": 1.63}}, "by_band_in_r²SCAN_for_equal_paths": {"about": "The bands near the Fermi level, upwards in energy, but for those with next to no part. Two that a screw axis sticks together on a face of the zone count as one.", "bands": [{"percent_of_the_conductivity": 100.0, "part_of_the_mean_Hall_coefficient_1e-10_m3_C": -1.97}]}, "magnetoresistance": {"about": "The rise of the resistivity in a field, in % and to no finer than 0.001, for equal paths. It depends only on the field times the path. A mean is over fields and currents along x, y and z. These values have no lab check.", "transverse_mean": {"r²SCAN": {"100 T nm": 0.16, "1000 T nm": 9.3}, "PBEsol": {"100 T nm": 0.17, "1000 T nm": 9.7}, "LAK": {"100 T nm": 0.16, "1000 T nm": 9.3}, "HSE06": {"100 T nm": 0.16, "1000 T nm": 9.4}}, "longitudinal_mean": {"r²SCAN": {"100 T nm": 0.26, "1000 T nm": 14.0}, "PBEsol": {"100 T nm": 0.26, "1000 T nm": 14.0}, "LAK": {"100 T nm": 0.24, "1000 T nm": 13.0}, "HSE06": {"100 T nm": 0.25, "1000 T nm": 14.0}}}, "Fermi_surface": {"r²SCAN": {"rho_lambda_1e-16_ohm_m2": 11.5, "mean_speed_1e5_m_s": 5.51, "ballistic_conductance_1e15_S_m2": {"(001)": 0.605, "(110)": 0.646, "(111)": 0.691}}, "PBEsol": {"rho_lambda_1e-16_ohm_m2": 11.4, "mean_speed_1e5_m_s": 5.16, "ballistic_conductance_1e15_S_m2": {"(001)": 0.609, "(110)": 0.649, "(111)": 0.692}}, "LAK": {"rho_lambda_1e-16_ohm_m2": 11.5, "mean_speed_1e5_m_s": 5.62, "ballistic_conductance_1e15_S_m2": {"(001)": 0.599, "(110)": 0.643, "(111)": 0.688}}, "HSE06": {"rho_lambda_1e-16_ohm_m2": 11.5, "mean_speed_1e5_m_s": 6.78, "ballistic_conductance_1e15_S_m2": {"(001)": 0.602, "(110)": 0.643, "(111)": 0.688}}}, "at_0_K": {"Hall_coefficient_1e-10_m3_C": {"r²SCAN": {"equal_mean_free_paths": -1.95, "equal_relaxation_times": -2.08}}, "largest_change_of_a_component_with_finer_meshes_and_sheets_in_r²SCAN": {"equal_mean_free_paths": {"1e-10_m3_C": 0.002, "percent_of_the_largest_component": 0.1}, "equal_relaxation_times": {"1e-10_m3_C": 0.0, "percent_of_the_largest_component": 0.0}}}, "copper_calculated_likewise": {"Hall_coefficient_at_295_K_1e-10_m3_C": {"with_the_phonons'_scattering": {"r²SCAN": -0.399, "PBEsol": -0.389, "RPBE": -0.477}, "equal_mean_free_paths": {"r²SCAN": -0.357, "PBEsol": -0.358, "LAK": -0.35, "HSE06": -0.375}, "equal_relaxation_times": {"r²SCAN": -0.452, "PBEsol": -0.453, "LAK": -0.444, "HSE06": -0.472}}, "transverse_magnetoresistance_at_100_T_nm_percent": {"r²SCAN": 0.027, "PBEsol": 0.027, "LAK": 0.027, "HSE06": 0.028}}, "structure_in_r²SCAN": {"conventional_cell": {"lengths_A": [5.9806, 5.9806, 5.9806], "angles_deg": [90.0, 90.0, 90.0]}, "primitive_vectors_A": [[0.0, 2.9903, 2.9903], [2.9903, 0.0, 2.9903], [2.9903, 2.9903, 0.0]], "fractional_sites": [["Ti", 0.5, 0.5, 0.5], ["Al", 0.0, 0.0, 0.0], ["Cu", 0.25, 0.25, 0.25], ["Cu", 0.75, 0.75, 0.75]]}, "run_times": ["r²SCAN relaxation of the crystal, with a search for lower electronic states, in our DFT code (4 atoms): 24 s on 32 vCPUs (AMD EPYC).", "r²SCAN Fermi sheets at 295 K, with their orbits in a magnetic field, in our DFT code (4 atoms): 23 s on 16 vCPUs (AMD EPYC).", "r²SCAN Fermi sheets at 0 K, with their orbits in a magnetic field, in our DFT code, 2 runs (4 atoms): 14 to 22 s each on 16 vCPUs (AMD EPYC 9755, Intel Xeon).", "PBEsol Fermi sheets at 295 K, with their orbits in a magnetic field, in our DFT code (4 atoms): 25 s on 16 vCPUs (Intel Xeon).", "LAK Fermi sheets at 295 K, with their orbits in a magnetic field, in our DFT code (4 atoms): 30 s on 16 vCPUs (Intel Xeon).", "HSE06 Fermi sheets at 295 K, with their orbits in a magnetic field, in our DFT code (4 atoms): 38 s on 16 vCPUs (AMD EPYC 9755).", "r²SCAN phonons and their Hall coefficient, in our DFT code (4 atoms): 610 s on 32 vCPUs (Intel Xeon).", "PBEsol relaxation of the crystal, with a search for lower electronic states, in our DFT code (4 atoms): 15 s on 32 vCPUs (AMD EPYC).", "PBEsol phonons and their Hall coefficient, in our DFT code (4 atoms): 203 s on 32 vCPUs (AMD EPYC 9755).", "RPBE relaxation of the crystal, with a search for lower electronic states, in our DFT code (4 atoms): 17 s on 32 vCPUs (AMD EPYC).", "RPBE phonons and their Hall coefficient, in our DFT code (4 atoms): 326 s on 32 vCPUs (AMD EPYC 9755)."]}